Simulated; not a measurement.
{"series": "Scattering at the faces of CaSi (CrB type), flat and bare", "what_changes": "the face", "about": "These values are gathered from the members' own records, and the series may have further members that aren't given here. A pair of members is compared in the methods that have both. The methods disagree on it if two put it in opposite orders, each by more than any stated margin, and it's otherwise too close to tell if one is within that margin. Signs are counted likewise. A percentage is null where the mean size is within the margin. Agreement between methods doesn't show that they're right.", "quantities": [{"quantity": "drift_lost", "methods_and_checks": ["Plane-wave PAW DFT in the DFT code gave the probabilities with which the face reflects each Bloch state at the Fermi level of a half-infinite crystal into each other one. Boltzmann's equation then gave what that costs a current along the face, with the crystal's own band velocities and one mean free path for all states. Nothing is fitted. Each face is flat, and was relaxed in r²SCAN in its smallest repeat. All methods share those structures. Faces and their endings were chosen by their geometry, and not by their energies. drift_lost is 0 for a face that keeps every electron's velocity along it, and 1 for a diffuse one, and it passes 1 where electrons are turned back. One minus it is the specularity that gives a thick film the same resistivity under Fuchs' boundary condition on this crystal's own Fermi surface. That isn't the one that the free-electron formula would fit, nor the share that keeps its wavevector. The added resistivity times the thickness is for one such face on a film that is much thicker than the mean free path, and doesn't depend on that path. Both are means over the current's directions in the face, unless one is named. A point defect's cross-section is the rise in drift_lost over the flat bare face's, times the area for each defect. The atoms are frozen. Left out are roughness on scales beyond the cell, any conduction by surface states or by a covering layer itself, collisions while an electron lingers at the face, and a thin film's own quantised bands. This method missed its lab check. The main method differed from 14 measured rises in resistivity of thin single-crystal films, of 6 elemental metals, by a factor of 1.8 on average (all too low), with a guessed roughness or cover and the other face diffuse. In the one magnet it was over fourfold too low. It differed from 12 measured effects of covering or roughening a face by a factor of 2.0 on average, and on differences between one metal's covers did hardly better than predicting none. Nearly all of those measurements are from one laboratory. No compound has a firm check. Earlier calculations of scattering at faces missed too. For adsorbates in eight small cells, a cutoff of 570 eV, a thicker slab and a denser self-consistent mesh each moved drift_lost by at most 1.5%, four times the summed k-points by at most 3% (but one bare face's by 7%), and a deeper and finer relaxation by at most 6%. Cells 1.5 times as wide moved it by at most 3% for four rough faces and by +13% for an oxidised one, and raised four lone adsorbates' cross-sections by 0 to 23%. A smearing of 0.2 eV can itself change a face's reflections. Quantum wave packets, in tight-binding models fitted to DFT, were run on wide unrelaxed films 4 to 10 nm thick, with a lifetime of 15 fs. Their rise over the bulk's resistivity was the following multiple of this model's for the same finite film: 1.07 to 1.4 for rough Cu(111) and Cu(100), 1.4 to 1.6 for rough Rh(111), 1.6 to 2.4 for rough Mo(100), 0.8 to 0.9 for flat Cu(111), 1.2 to 1.3 for flat Rh(111), and 1.6 to 1.9 for flat Mo(100). On flat Cu(100) they gave a rise of 2 to 4%, where this model gives under 0.5%."], "members": [{"member": "CaSi(010), ending in Ca that lies 0.75 Å above the next layer, of Si", "note": "Its values are averaged over the thermal window at 300 K, and aren't the Fermi level's alone. With one lifetime in place of one path, its drift_lost in r²SCAN is 0.03.", "r²SCAN": 0.023, "PBEsol": 0.025, "LAK": 0.03}, {"member": "CaSi(110), ending in Si that lies 0.57 Å above the next layer, of Si", "note": "Its values are averaged over the thermal window at 300 K, and aren't the Fermi level's alone. With one lifetime in place of one path, its drift_lost in r²SCAN is 0.62.", "r²SCAN": 0.498, "PBEsol": 0.535, "LAK": 0.466}], "agreement": {"margin": 0.02, "all methods": {"on_each_member's_sign": {"agree": 2, "disagree": 0}, "on_each_pair's_order": {"agree": 1, "disagree": 0}}, "PBEsol against r²SCAN": {"on_each_member's_sign": {"agree": 2, "disagree": 0}, "on_each_pair's_order": {"agree": 1, "disagree": 0}, "mean_difference": 0.0195, "mean_absolute_difference_as_percent_of_the_mean_size": 7.5, "mean_absolute_difference_in_changes_between_members_as_percent_of_their_mean_size": 7.4}, "LAK against r²SCAN": {"on_each_member's_sign": {"agree": 2, "disagree": 0}, "on_each_pair's_order": {"agree": 1, "disagree": 0}, "mean_difference": -0.0125, "mean_absolute_difference_as_percent_of_the_mean_size": 7.5, "mean_absolute_difference_in_changes_between_members_as_percent_of_their_mean_size": 8.2}}}, {"quantity": "one face's added resistivity times the film's thickness, in µΩ cm nm", "methods_and_checks": ["Plane-wave PAW DFT in the DFT code gave the probabilities with which the face reflects each Bloch state at the Fermi level of a half-infinite crystal into each other one. Boltzmann's equation then gave what that costs a current along the face, with the crystal's own band velocities and one mean free path for all states. Nothing is fitted. Each face is flat, and was relaxed in r²SCAN in its smallest repeat. All methods share those structures. Faces and their endings were chosen by their geometry, and not by their energies. drift_lost is 0 for a face that keeps every electron's velocity along it, and 1 for a diffuse one, and it passes 1 where electrons are turned back. One minus it is the specularity that gives a thick film the same resistivity under Fuchs' boundary condition on this crystal's own Fermi surface. That isn't the one that the free-electron formula would fit, nor the share that keeps its wavevector. The added resistivity times the thickness is for one such face on a film that is much thicker than the mean free path, and doesn't depend on that path. Both are means over the current's directions in the face, unless one is named. A point defect's cross-section is the rise in drift_lost over the flat bare face's, times the area for each defect. The atoms are frozen. Left out are roughness on scales beyond the cell, any conduction by surface states or by a covering layer itself, collisions while an electron lingers at the face, and a thin film's own quantised bands. This method missed its lab check. The main method differed from 14 measured rises in resistivity of thin single-crystal films, of 6 elemental metals, by a factor of 1.8 on average (all too low), with a guessed roughness or cover and the other face diffuse. In the one magnet it was over fourfold too low. It differed from 12 measured effects of covering or roughening a face by a factor of 2.0 on average, and on differences between one metal's covers did hardly better than predicting none. Nearly all of those measurements are from one laboratory. No compound has a firm check. Earlier calculations of scattering at faces missed too. For adsorbates in eight small cells, a cutoff of 570 eV, a thicker slab and a denser self-consistent mesh each moved drift_lost by at most 1.5%, four times the summed k-points by at most 3% (but one bare face's by 7%), and a deeper and finer relaxation by at most 6%. Cells 1.5 times as wide moved it by at most 3% for four rough faces and by +13% for an oxidised one, and raised four lone adsorbates' cross-sections by 0 to 23%. A smearing of 0.2 eV can itself change a face's reflections. Quantum wave packets, in tight-binding models fitted to DFT, were run on wide unrelaxed films 4 to 10 nm thick, with a lifetime of 15 fs. Their rise over the bulk's resistivity was the following multiple of this model's for the same finite film: 1.07 to 1.4 for rough Cu(111) and Cu(100), 1.4 to 1.6 for rough Rh(111), 1.6 to 2.4 for rough Mo(100), 0.8 to 0.9 for flat Cu(111), 1.2 to 1.3 for flat Rh(111), and 1.6 to 1.9 for flat Mo(100). On flat Cu(100) they gave a rise of 2 to 4%, where this model gives under 0.5%."], "members": [{"member": "CaSi(010), ending in Ca that lies 0.75 Å above the next layer, of Si", "note": "Its values are averaged over the thermal window at 300 K, and aren't the Fermi level's alone. With one lifetime in place of one path, its drift_lost in r²SCAN is 0.03.", "r²SCAN": 0.73, "PBEsol": 0.66, "LAK": 1.08}, {"member": "CaSi(110), ending in Si that lies 0.57 Å above the next layer, of Si", "note": "Its values are averaged over the thermal window at 300 K, and aren't the Fermi level's alone. With one lifetime in place of one path, its drift_lost in r²SCAN is 0.62.", "r²SCAN": 32.92, "PBEsol": 29.07, "LAK": 36.17}], "agreement": {"margin": 0.3, "all methods": {"on_each_member's_sign": {"agree": 2, "disagree": 0}, "on_each_pair's_order": {"agree": 1, "disagree": 0}}, "PBEsol against r²SCAN": {"on_each_member's_sign": {"agree": 2, "disagree": 0}, "on_each_pair's_order": {"agree": 1, "disagree": 0}, "mean_difference": -1.96, "mean_absolute_difference_as_percent_of_the_mean_size": 11.6, "mean_absolute_difference_in_changes_between_members_as_percent_of_their_mean_size": 11.7}, "LAK against r²SCAN": {"on_each_member's_sign": {"agree": 2, "disagree": 0}, "on_each_pair's_order": {"agree": 1, "disagree": 0}, "mean_difference": 1.8, "mean_absolute_difference_as_percent_of_the_mean_size": 10.7, "mean_absolute_difference_in_changes_between_members_as_percent_of_their_mean_size": 9.0}}}]}